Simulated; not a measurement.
{"formula": "BaCe2NpN5", "space_group": "Immm", "property": "Bader charges", "method": {"name": "r²SCAN, with Bader's analysis of the density", "program": "our DFT code", "known_error": "In our tests on over 100 crystals, our DFT code's and VASP's mean charges of an element differed by 0.01 e in the median, and by about 0.3 e at most, in perchlorates, where our DFT code's match a calculation with all the electrons."}, "notes": ["Sites are numbered by element in the order of the structure's list, and are given only where an element's atoms differ by 0.05 e or more.", "A Bader charge is not an oxidation state: in a salt it's usually smaller, and in an alloy it also counts how the atoms share the space.", "Our own script averages the atoms' charges, and gives any maximum of the density on a bond between two like atoms of a non-metal or metalloid to those atoms.", "The values leave out spin–orbit coupling.", "The remaining notes are on the crystal's structure and ground state.", "r²SCAN leaves the 4f electron of trivalent Ce at the Fermi level, which can make an insulator a metal. A partly filled 4f shell has several states in r²SCAN, and a calculation can end in one that is up to 0.1 eV per atom above the lowest.", "A partly filled 5f shell has several states in r²SCAN, and a calculation can end in one that is up to 0.1 eV per atom above the lowest, with another gap and another ranking of the magnetic orders.", "The ground state's moments on neptunium are the spins alone, without the orbital moments that spin–orbit coupling brings. The real moments on neptunium, and their order, may be quite different, or they may vanish.", "r²SCAN puts the filled 5f levels of neptunium too high and the empty ones too low, so the real gap may be much wider than r²SCAN's.", "r²SCAN can choose the wrong magnetic order, or give one to a crystal that really has none."], "structure": {"cell": {"a": 4.143, "b": 6.168, "c": 11.783}, "sites": [["Ba", "2a", 0, 0, 0], ["Ce", "4j", 0.5, 0, 0.2779], ["Np", "2c", 0.5, 0.5, 0], ["N", "2d", 0.5, 0, 0.5], ["N", "8l", 0, 0.2327, 0.3573]], "relaxed_in": "r²SCAN", "starting_structure": "a calculated one from the Alexandria database"}, "values": {"mean_charges_e": {"Ba": 1.45, "Ce": 1.96, "Np": 2.27, "N": -1.53}, "charges_of_unlike_sites_e": {"N1": -1.42, "N2": -1.55}, "mean_basin_volumes_Å3": {"Ba": 25.2, "Ce": 18.1, "Np": 14.3, "N": 15.0}}, "ground_state": {"method": "r²SCAN", "program": "our DFT code", "energy_above_hull_meV_per_atom": 7, "magnetic_order": "antiferromagnetic"}, "run_times": {"this_property": ["Our DFT code, r²SCAN single point with Bader charges (18 atoms, 324 k-points, spin-polarised): 2.9 min on 16 vCPUs (Intel Xeon)."]}}